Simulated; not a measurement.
{"formula": "SrV2SbO8", "space_group": "C2/m", "property": "Bader charges", "method": {"name": "r²SCAN+U (U = 1 eV on V), with Bader's analysis of the density", "program": "our DFT code", "known_error": "In our tests on over 100 crystals, our DFT code's and VASP's mean charges of an element differed by 0.01 e in the median, and by about 0.3 e at most, in perchlorates, where our DFT code's match a calculation with all the electrons."}, "notes": ["Sites are numbered by element in the order of the structure's list, and are given only where an element's atoms differ by 0.05 e or more.", "A Bader charge is not an oxidation state: in a salt it's usually smaller, and in an alloy it also counts how the atoms share the space.", "Our own script averages the atoms' charges, and gives any maximum of the density on a bond between two like atoms of a non-metal or metalloid to those atoms.", "Electrons between the atoms, as in an electride, count as an atom's unless the density has a maximum there.", "The values leave out spin–orbit coupling."], "caution": "The crystal's structure or ground state is in some doubt; see the notes after the results.", "structure": {"cell": {"a": 8.501, "b": 5.759, "c": 7.354, "beta": 92.59}, "sites": [["Sr", "2a", 0, 0, 0], ["V", "4i", 0.3732, 0, 0.723], ["Sb", "2c", 0, 0, 0.5], ["O", "4i", 0.2358, 0, 0.5433], ["O", "4i", 0.2912, 0, 0.922], ["O", "8j", 0.0164, 0.2412, 0.2953]], "relaxed_in": "r²SCAN+U (U = 1 eV on V)", "starting_structure": "a calculated one from the Alexandria database"}, "values": {"mean_charges_e": {"Sr": 1.71, "V": 2.25, "Sb": 2.84, "O": -1.13}, "charges_of_unlike_sites_e": {"O1": -1.1, "O2": -1.03, "O3": -1.2}, "mean_basin_volumes_Å3": {"Sr": 18.1, "V": 7.8, "Sb": 10.2, "O": 16.8}}, "ground_state": {"method": "r²SCAN+U", "program": "our DFT code", "energy_above_hull_meV_per_atom": 86, "magnetic_order": "none"}, "notes_on_the_results": {"notes": ["The remaining notes are on the crystal's structure and ground state.", "The ground state's Fermi level lies about 0.3 eV above a gap of about 3.0 eV, with 1 electron between them for every 12 atoms.", "The crystal comes out as a metal with its U, which suits insulators: a U favours moments, and an order of charges or orbitals that would open a gap can be missed."]}, "run_times": {"this_property": ["Our DFT code, r²SCAN+U single point with Bader charges (12 atoms, 480 k-points): 17 s on 16 vCPUs (AMD EPYC)."]}}